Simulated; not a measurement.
{"formula": "LaSc5In4", "space_group": "P4/mmm", "property": "optical response and colour of a metal", "method": {"name": "r²SCAN", "program": "dft", "known_error": "In our tests on 21 metals, its reflectance near 633 nm missed the measured one by 4 percentage points in the median, but by 19 to 28 in copper, TiN and AuAl₂, and in an earlier test by 38 in VN."}, "notes": ["The spectrum is that of independent particles, without local fields or spin–orbit coupling. The free electrons' damping isn't calculated, but taken as 0.1 eV. The transitions between bands are smeared by 0.1 eV, and their lifetimes, which would smooth peaks and dips, are left out.", "A reflectance is a flat surface's at normal incidence, and the colour is that of its mirror reflection in daylight. They and ε are means over polarisations. The film is free-standing and has that mean ε, and the sunlight is AM1.5G. The sphere is far smaller than the wavelength, and a value for a range is a mean over photon energy.", "The lowest plasmon is taken as the first energy at which ε₁ rises through zero with an ε₂ under 2, or under 5 if that zero is sharp. The strongest peak of energy loss can lie far higher. Over 8 eV ε₁ often grazes zero, so the plasmon can be many eV wide, and another zero could have counted. Its energy hasn't been tested against measurement.", "The remaining notes are on the crystal's structure and ground state.", "r²SCAN can give a metal moments that are too large, or that the real one lacks, and can choose the wrong order."], "caution": "Some of these results are doubtful; see the notes after them.", "values": {"unscreened_plasma_energy_of_free_electrons_eV": 2.91, "least_unscreened_plasma_energy_over_polarisations_eV": 1.53, "polarisation_of_plasmon_and_onset": "across c", "lowest_plasmon_eV": 12.44, "interband_onset_eV": null, "reflectance_percent": {"450 nm": 56, "550 nm": 56, "633 nm": 56, "650 nm": 56}, "permittivity_at_633_nm": {"ε1": -0.89, "ε2": 22}, "interband_ε2": {"0.5 eV": 58, "0.75 eV": 49, "1 eV": 39, "1.25 eV": 31, "1.5 eV": 26, "2 eV": 21, "3 eV": 13, "5 eV": 9.2}, "plasmonic_quality_−ε1/ε2_at_633_nm": 0.04, "colour_CIELAB": {"L*": 80, "a*": 0, "b*": 0, "C*": 0}, "sunlight_absorbed_by_an_opaque_piece_percent": 41, "daylight_through_a_10_nm_film_percent": 22, "width_of_hyperbolic_range_eV": 0.0, "absorption_of_a_small_sphere_in_water_um2_per_um3": {"400 to 700 nm": 16, "700 to 1350 nm": 5.0}, "mean_interband_ε2_from_800_to_2500_nm": 39}, "structure": {"cell": {"a": 3.356, "c": 21.193}, "sites": [["La", "1a", 0, 0, 0], ["Sc", "1d", 0.5, 0.5, 0.5], ["Sc", "2h", 0.5, 0.5, 0.121], ["Sc", "2h", 0.5, 0.5, 0.3088], ["In", "2g", 0, 0, 0.2132], ["In", "2g", 0, 0, 0.4041]], "relaxed_in": "r²SCAN", "starting_structure": "a calculated one from the Alexandria database"}, "ground_state": {"method": "r²SCAN", "program": "dft", "energy_above_hull_meV_per_atom": 111, "magnetic_order": "ferrimagnetic", "kind_of_order_is_decided_in_this_method": false}, "notes_on_the_results": {"notes": ["The free electrons' plasma energy is 2.91 eV (3.4 across c and 1.5 along c). The plasmon is given for light polarised across c, where the crystal conducts best. That polarisation's ε₁ first rises through zero at 1.08 eV, but with an ε₂ of 34 that is too damped to count as a plasmon. The lowest zero that is sharp, or has little loss, is the plasmon at 12.44 eV.", "Up to 8 eV, the mean ε₂ of the transitions between bands has a local peak of 9.7 at 4.7 eV. For light polarised across c, the ε₂ of the transitions between bands is already over 1 at 0.3 eV, the lowest energy that is looked at, so no onset is given. A clear window, in which it stays under 1 just above the plasmon, is looked for only where the plasmon lies under 5 eV.", "At 633 nm, by axis, ε is 0.15 + 22i across c and −3.0 + 21i along c. Depending on the polarisation, it reflects 55% across c and 58% along c, a contrast of 3 points.", "The absorption of a small sphere of it in water has no strong, clear peak between 0.5 and 5 eV, but rises to 56 μm² per μm³ by 5 eV. The sphere's plasmon needs ε₁ near −3.5 and a small ε₂.", "From 0.3 eV, the lowest energy that is looked at, to 1.02 eV, ε₁ is negative for one polarisation and positive for another, and that is the widest of several such stretches. But to count as hyperbolic it has to be larger in size than ε₂ in both, and no such range is 0.05 eV wide. Within that stretch it comes nearest at 0.30 eV, where ε is −62 + 108i across c and 51 + 92i along c.", "These are the figures of the magnetic order that is given, and can change much with that order. The plasma energy and colour can be far off if the moments are false. Its magnetic order, with its orbitals, has less symmetry than the structure, and so adds to any difference between polarisations. Domains, or warmth, would average that part out. r²SCAN misplaces the f levels of La, so the transitions from or to them are unreliable.", "The remaining notes are on the crystal's structure and ground state.", "In its magnetic order, a distortion shifts atoms by up to 0.03 Å, which is averaged out in the structure that is given."]}, "run_times": {"this_property": ["r²SCAN single point with independent-particle optics (10 atoms, 484 k-points, 242-point k-mesh for the optics, 165 bands, k·p interpolation between the k-points, spin-polarised): 1.9 min on 16 vCPUs (AMD EPYC)."]}}